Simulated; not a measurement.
{"formula": "Ag4OF", "space_group": "P2/m", "property": "magnetocrystalline anisotropy and orbital moments", "method": {"name": "r²SCAN with spin–orbit coupling, by second variation with a local stand-in for r²SCAN's exchange–correlation kernel in the spins' response", "program": "dft", "known_error": "On 20 ferromagnetic metals in our tests, given their measured structures and orders, it had the measured easy direction for 15 and the anisotropy constant within a factor of two for 10, but another order can reverse its sign."}, "notes": ["These values belong to the calculated collinear order, which may well not be the real one, and another order would have others.", "The finest k-mesh has 3,456 points, with 60 empty bands and a smearing of 0.1 eV.", "An element's sites are numbered as they come in the structure.", "The remaining notes are on the crystal's structure and ground state.", "Without a U, r²SCAN can turn an insulating oxide or halide with moments into a metal."], "caution": "The crystal's structure or ground state is in some doubt; see the notes after the results.", "values": {"anisotropy_constant_MJ_per_m3": null}, "structure": {"cell": {"a": 5.318, "b": 3.032, "c": 5.678, "beta": 108.11}, "sites": [["Ag", "2m", 0.2261, 0, 0.7017], ["Ag", "2n", 0.2539, 0.5, 0.2903], ["O", "1a", 0, 0, 0], ["F", "1e", 0.5, 0.5, 0]], "relaxed_in": "r²SCAN", "starting_structure": "a calculated one from the Alexandria database"}, "ground_state": {"method": "r²SCAN", "program": "dft", "energy_above_hull_meV_per_atom": 61, "magnetic_order": "ferromagnetic", "kind_of_order_is_decided_in_this_method": false}, "notes_on_the_results": {"notes": ["None of the figures below is given as a value, since it is an oxide or a halide that comes out as a metal, which is often false and then spoils the anisotropy.", "Spin–orbit coupling is added to the collinear state by second variation. In r²SCAN the spin moments within atomic spheres are O 0.14 μB.", "The easiest direction comes out as [−0.69 0 1]. Spins along b cost 0.0004 meV per magnetic atom more, and along [403], the hardest, 0.0011. The barrier between the first two is K = 0.0007 MJ/m³, to within about 0.0018 from the k-points and their smearing.", "Orbital moments within atomic spheres, in second variation, with the spins along [−0.69 0 1] and then along b, and positive where parallel to the atom's spin: Ag2 0.005 and 0.002 μB.", "The remaining notes are on the crystal's structure and ground state.", "The magnetic order is undecided, since a rougher run with opposed spins, which are slight within the atomic spheres, ended near or below parallel spins and wasn't followed up. DFT often gives a metal weak moments that the real one lacks, so this one's may not be real."]}, "run_times": {"this_property": ["r²SCAN single point with force-theorem magnetic anisotropy, 2 runs (6 atoms, 432 k-points, spin-polarised): 42 s and 2.3 min (3,456-point k-mesh for the non-self-consistent bands) on 16 vCPUs (Intel Xeon).", "pymatgen, Ewald sums of magnetic dipoles: 1 s on 4 vCPUs (AMD EPYC).", "Together these used 48 vCPU-minutes."]}}